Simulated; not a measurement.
{"formula": "Sc8CTe4Se3", "space_group": "R-3m", "property": "band gap", "method": {"name": "HSE06, without phonons or spin–orbit coupling, but for the values that name the coupling", "program": "dft", "known_error": "In our tests HSE06 closed several narrow gaps, of up to 0.3 eV, and an optical one of 0.75 eV. A zero can also be false where the real crystal has a lower symmetry."}, "notes": ["The calculation keeps the crystal's symmetry, so it could miss a gap that needs orbitals or charges to order, or atoms to pair."], "structure": {"cell": {"a": 7.82, "c": 19.794}, "sites": [["Sc", "6c", 0, 0, 0.2613], ["Sc", "18h", 0.1453, 0.8547, 0.0652], ["C", "3a", 0, 0, 0], ["Te", "3b", 0, 0, 0.5], ["Te", "9d", 0.5, 0, 0.5], ["Se", "9e", 0.5, 0, 0]], "relaxed_in": "r²SCAN", "starting_structure": "a calculated one from the Alexandria database"}, "values": {"band_gap_eV": 0.0, "band_gap_with_spin_orbit_eV": 0.0}, "ground_state": {"method": "r²SCAN", "program": "dft", "energy_above_hull_meV_per_atom": 39, "band_gap_eV": 0.0, "band_gap_with_spin_orbit_eV": 0.0, "magnetic_order": "none"}, "notes_on_the_results": {"notes": ["When HSE06 is made self-consistent with spin–orbit coupling, there is still no gap."]}, "run_times": {"this_property": ["HSE06 single point with band energies (16 atoms, 50 k-points, bands at 8 k-points): 60 s on 16 vCPUs (AMD EPYC).", "r²SCAN+SOC single point with band energies (16 atoms, 108 k-points, with a search for the band edges over many further k-points): 50 s on 16 vCPUs (AMD EPYC).", "HSE06+SOC single point with band energies (16 atoms, 50 k-points, bands at 3 k-points): 5.5 min on 32 vCPUs (AMD EPYC).", "Together these used 3.4 vCPU-hours."]}}